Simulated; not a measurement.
{"formula": "Rb2KBi2Cl9", "space_group": "P321", "property": "relaxed structure and formation energy", "method": {"name": "r²SCAN+rVV10", "program": "dft"}, "notes": ["The values with spin–orbit coupling rest on a further run, with no atom moved. All the others leave it out. In our tests on four compounds of Pb, formation energies lay 0.12 eV per atom below measured enthalpies on average without the coupling, and 0.03 below with it.", "The hull is built from a list of measured and predicted phases of these elements, in the same method. Most of those were relaxed by a learned potential and then loosely by DFT, which in a few left the potential's cell as it was.", "Without spin–orbit coupling, which lowers free atoms of Tl, Pb, Bi and Po, the cohesive energy is too high.", "A label such as Cl1 counts that element's sites, in the structure's order.", "The formation energy is relative to bcc Rb, bcc K, rhombohedral Bi and Cl₂ molecules.", "Our list of phases has no other structure of this formula, so none was compared.", "Without spin–orbit coupling, the gap in r²SCAN+rVV10 of a compound of Pb, Bi or Po can be far wider than the real one, as it is in PbTe and Bi₂Te₃.", "With spin–orbit coupling a gap in r²SCAN+rVV10 is usually too narrow, so it needn't be nearer the real one than the gap without."], "structure": {"cell": {"a": 7.452, "c": 9.341}, "sites": [["Rb", "2d", "1/3", "2/3", 0.356], ["K", "1a", 0, 0, 0], ["Bi", "2d", "1/3", "2/3", 0.815], ["Cl", "3e", 0.4168, 0, 0], ["Cl", "6g", 0.1271, 0.7925, 0.6641]], "relaxed_in": "r²SCAN+rVV10", "before_relaxation": {"source": "a calculated one, made by putting other elements into a structure from the Materials Project or the Crystallography Open Database and relaxing it with the learned potential PET-OMat", "space_group": "P321", "cell": {"a": 7.79, "c": 9.68}, "sites": [["Rb", "2d", "1/3", "2/3", 0.3812], ["K", "1a", 0, 0, 0], ["Bi", "2d", "1/3", "2/3", 0.833], ["Cl", "3e", 0.4, 0, 0], ["Cl", "6g", 0.1083, 0.7497, 0.6795]]}}, "values": {"formation_energy_eV_per_atom": -1.711, "energy_above_hull_meV_per_atom": 44, "cohesive_energy_eV_per_atom": 3.1, "band_gap_eV": 3.63, "gap_is_direct": true, "least_direct_gap_eV": 3.63, "density_g_per_cm3": 3.5, "volume_Å3_per_atom": 32.09, "magnetic_order": "none", "formation_energy_with_spin_orbit_eV_per_atom": -1.652, "band_gap_with_spin_orbit_eV": 2.47, "least_direct_gap_with_spin_orbit_eV": 2.65, "dimensions_of_bonding": 3, "is_polar": false, "nearest_neighbours_Å": {"Bi–Cl": 2.58, "K–Cl": 3.11, "Rb–Cl": 3.43}, "neighbours": {"Rb": "12 Cl at 3.43 to 4.03 Å [RbCl₁₂ cuboctahedron]", "K": "9 Cl (3 at 3.11 and 6 at 3.82 Å) [3 more Cl at 4.35 Å]", "Bi": "6 Cl (3 at 2.58 and 3 at 2.83 Å) [BiCl₆ octahedron, angles 86 to 95°]", "Cl1": "2 Bi at 2.83 Å, 1 K at 3.11 Å and 2 Rb at 4.01 Å", "Cl2": "1 Bi at 2.58 Å, 3 Rb (1 at 3.43, 1 at 3.60 and 1 at 4.03 Å) and 1 K at 3.82 Å"}, "lowest_mixture_of_other_formulas": [{"formula": "Rb2BiCl5", "space_group": "Pnma", "share_of_atoms": 0.476, "formation_energy_eV_per_atom": -1.843, "structure_is_from": "Alexandria"}, {"formula": "K2BiCl5", "space_group": "Pnma", "share_of_atoms": 0.286, "formation_energy_eV_per_atom": -1.835, "structure_is_from": "Alexandria"}, {"formula": "RbBi2Cl7", "space_group": "P-1", "share_of_atoms": 0.238, "formation_energy_eV_per_atom": -1.485, "structure_is_by_analogy": true}], "energy_above_that_mixture_meV_per_atom": 44}, "notes_on_the_results": {"notes": ["DFT reaches this structure both by itself and after a learned potential has taken the relaxation's first steps. No distortion of lower symmetry was looked for, except any that an order of spins or orbitals brings, so the crystal may be unstable against one.", "Through its 6 Cl, Bi shares corners with 3 Bi (Bi–Cl–Bi 155°). That count leaves out Rb and K.", "No moments survive from a start with parallel spins.", "The band gap is direct, at Γ. The conduction bands are as low at a point near k = (0, 0.22, 0.39), to within 0.01 eV. Here k is in the reciprocal axes of the conventional cell."], "on_the_method": {"known_error": "On compounds with a large volume per atom in our tests, it missed measured formation enthalpies by 0.06 eV per atom and volumes by 1.7% on average. Its competing phases and elements may have used any of our builds. Put on one zero, their energies agreed within 0.13 meV per atom in nine of ten, but about one magnetic run in fifty ended in another state."}}, "run_times": {"relaxation_and_ground_state": ["The learned potential PET-MAD, first guess at the structure, which DFT may not use (14 atoms): 29 s on 4 vCPUs (Intel Xeon).", "r²SCAN+rVV10 single point, 4 runs (14 atoms): from 14 s (18 k-points) to 29 s (18 k-points, spin-polarised) on 4 vCPUs (Intel Xeon), summing to 94 s.", "r²SCAN+rVV10 relaxation, 2 runs (14 atoms, 18 k-points): 25 s (7 steps) and 33 s (8 steps) on 4 vCPUs (Intel Xeon).", "r²SCAN+rVV10 single point with band energies (14 atoms, 18 k-points, bands at 24 k-points): 6 s on 16 vCPUs (AMD EPYC).", "r²SCAN+rVV10 single point with band energies (14 atoms, 18 k-points, bands at 14 k-points): 17 s on 4 vCPUs (Intel Xeon).", "r²SCAN+rVV10+SOC single point with band energies, 2 runs (14 atoms, 18 k-points): 18 s (bands at 9 k-points) and 25 s (with a search for the band edges over many further k-points) on 16 vCPUs (Intel Xeon).", "Together these used 26 vCPU-minutes."]}}